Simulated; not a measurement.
{"formula": "In2O3", "space_group": "P6_3/mmc", "property": "Bader charges", "method": {"name": "r²SCAN, with Bader's analysis of the density", "program": "our DFT code", "known_error": "In our tests on over 100 crystals, our DFT code's and VASP's mean charges of an element differed by 0.01 e in the median, and by about 0.3 e at most, in perchlorates, where our DFT code's match a calculation with all the electrons."}, "notes": ["A Bader charge is not an oxidation state: in a salt it's usually smaller, and in an alloy it also counts how the atoms share the space.", "Our own script averages the atoms' charges, and gives any maximum of the density on a bond between two like atoms of a non-metal or metalloid to those atoms.", "The remaining notes are on the crystal's structure and ground state.", "The gap of an oxide of Zn, Cd, In or tetravalent Sn in r²SCAN is often half the real one."], "caution": "The crystal's structure or ground state is in some doubt; see the notes after the results.", "structure": {"cell": {"a": 3.517, "c": 12.527}, "sites": [["In", "2a", 0, 0, 0], ["In", "2c", "1/3", "2/3", 0.25], ["O", "2b", 0, 0, 0.25], ["O", "4f", "1/3", "2/3", 0.0777]], "relaxed_in": "r²SCAN", "starting_structure": "a calculated one from the Alexandria database"}, "values": {"mean_charges_e": {"In": 1.94, "O": -1.3}, "mean_basin_volumes_Å3": {"In": 12.8, "O": 13.9}}, "ground_state": {"method": "r²SCAN", "program": "our DFT code", "energy_above_hull_meV_per_atom": 95, "magnetic_order": "none"}, "notes_on_the_results": {"notes": ["The remaining notes are on the crystal's structure and ground state.", "The crystal lies 95 meV per atom above another structure of this formula, a measured one (COD 2310009) in space group Ia-3."]}, "run_times": {"this_property": ["Our DFT code, r²SCAN single point with Bader charges (10 atoms, 363 k-points): 8 s on 4 vCPUs (AMD EPYC)."]}}